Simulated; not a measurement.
{"formula": "Mo2AlSi3", "space_group": "P4mm", "property": "relaxed structure and formation energy", "method": {"name": "r²SCAN", "program": "dft", "known_error": "On alloys and other crystals with few anions or none in our tests, it missed measured formation enthalpies by 0.05 eV per atom and volumes by 1.5% on average. Its competing phases and elements may have used any of our builds. Put on one zero, their energies agreed within 0.13 meV per atom in nine of ten, but about one magnetic run in fifty ended in another state."}, "notes": ["A learned potential took the relaxation's first steps, and DFT finished it. No distortion of lower symmetry was looked for, except any that an order of spins or orbitals brings, so the crystal may be unstable against one.", "The hull is built from a list of measured and predicted phases of these elements, in the same method. Most of those were relaxed by a learned potential and then loosely by DFT, which in a few left the potential's cell as it was.", "In our tests the cohesive energies of 22 transition metals missed by 0.4 eV per atom on average, and a compound carries its elements' errors in proportion.", "The states at the Fermi level are averaged over about 0.1 eV.", "A label such as Mo1 counts that element's sites, in the structure's order.", "The formation energy is relative to bcc Mo, fcc Al and diamond Si."], "values": {"formation_energy_eV_per_atom": -0.41, "energy_above_hull_meV_per_atom": 38, "cohesive_energy_eV_per_atom": 5.22, "band_gap_eV": 0.0, "states_at_fermi_level_per_eV_per_atom": 0.43, "unenhanced_sommerfeld_coefficient_mJ_per_K2_per_mol_of_atoms": 1.01, "density_g_per_cm3": 6.08, "volume_Å3_per_atom": 13.79, "magnetic_order": "none", "dimensions_of_bonding": 3, "is_polar": true, "nearest_neighbours_Å": {"Mo–Si": 2.57, "Al–Si": 2.65}, "neighbours": {"Mo1": "9 Si (4 at 2.61, 4 at 2.64 and 1 at 2.67 Å), 1 Al at 2.73 Å and 4 Mo at 3.20 Å", "Mo2": "6 Si (4 at 2.57, 1 at 2.59 and 1 at 2.83 Å), 4 Al at 2.69 Å and 4 Mo at 3.20 Å", "Al": "5 Si (4 at 2.65 and 1 at 2.68 Å) and 5 Mo (4 at 2.69 and 1 at 2.73 Å)", "Si1": "5 Mo (4 at 2.57 and 1 at 2.67 Å), 4 Si at 2.64 Å and 1 Al at 2.68 Å", "Si2": "5 Mo (1 at 2.59 and 4 at 2.61 Å) and 5 Si (4 at 2.64 and 1 at 2.65 Å)", "Si3": "5 Mo (4 at 2.64 and 1 at 2.83 Å), 4 Al at 2.65 Å and 1 Si at 2.65 Å"}, "shortest_distances_of_other_pairs_Å": {"Al–Al": 3.2}, "lowest_mixture_of_other_formulas": [{"formula": "Mo3Al2Si4", "space_group": "C2", "share_of_atoms": 0.75, "formation_energy_eV_per_atom": -0.438, "structure_is_from": "the Materials Project"}, {"formula": "MoSi2", "space_group": "I4/mmm", "share_of_atoms": 0.25, "formation_energy_eV_per_atom": -0.471, "structure_is_from": "the Materials Project"}], "energy_above_that_mixture_meV_per_atom": 36}, "structure": {"cell": {"a": 3.201, "c": 8.073}, "sites": [["Mo", "1a", 0, 0, 0], ["Mo", "1b", 0.5, 0.5, 0.4823], ["Al", "1a", 0, 0, 0.6623], ["Si", "1a", 0, 0, 0.3304], ["Si", "1b", 0.5, 0.5, 0.1617], ["Si", "1b", 0.5, 0.5, 0.8328]], "relaxed_in": "r²SCAN", "before_relaxation": {"source": "a calculated one, made by putting other elements into a structure from the Materials Project or the Crystallography Open Database and relaxing it with the learned potential PET-OMat", "space_group": "P4mm", "cell": {"a": 3.223, "c": 8.087}, "sites": [["Mo", "1a", 0, 0, 0], ["Mo", "1b", 0.5, 0.5, 0.4803], ["Al", "1a", 0, 0, 0.6609], ["Si", "1a", 0, 0, 0.3298], ["Si", "1b", 0.5, 0.5, 0.161], ["Si", "1b", 0.5, 0.5, 0.8339]]}}, "notes_on_the_results": {"notes": ["The crystal lies 38 meV per atom above another structure of this formula, one built by analogy with a form of Mo₂AlGe₃, in space group P1. That structure has a formation energy of −0.449 eV per atom and 13.7 Å³ per atom, and is listed with 18 atoms in its primitive cell. On its own mesh of k-points, that structure's gap is zero in r²SCAN.", "The relaxed crystal is itself among the listed phases, one built by analogy with a form of W₂AlSi₃.", "No lower state came from starting with parallel or opposed spins. The first, coarse run had moments, which died in the relaxation."]}, "run_times": {"relaxation_and_ground_state": ["The learned potential PET-MAD, first guess at the structure, which DFT may not use (6 atoms): 10 s on 4 vCPUs (Intel Xeon).", "r²SCAN single point, 12 runs: from 2 s (6 atoms, 384 k-points, light settings) to 17 s (12 atoms, 192 k-points, spin-polarised, light settings) on 4 vCPUs, summing to 1.8 min.", "r²SCAN relaxation (6 atoms, 432 k-points, spin-polarised, 5 steps): 16 s on 4 vCPUs (AMD EPYC 9R45).", "r²SCAN relaxation (6 atoms, 432 k-points, spin-polarised, 5 steps): 6 s on 16 vCPUs (AMD EPYC).", "r²SCAN single point with band energies (6 atoms, 576 k-points, bands at 234 k-points): 18 s on 4 vCPUs (Intel Xeon 6975P-C).", "Together these used 12 vCPU-minutes."]}}